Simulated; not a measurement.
{"step": "AlH(CH3)2* → AlH(CH3)* + CH3*", "covered_by": "Rh*, 16 in the cell, or 15.8 a nm²", "face": "RhAl(110)", "about": "Part of a network of reactions for the thermal atomic layer deposition of RhAl on itself. The slab was cut from the crystal at rev-vdW-DF2's lattice (a = 2.990 Å), and is 6.4 Å thick, with its lowest 50% of atoms held and Al and Rh outermost. In rev-vdW-DF2 it had the lowest surface energy of 8 endings of 5 low-index faces that aren't polar, each in its smallest cell, at chemical potentials midway between those of the film's equilibria with its two neighbouring solids. In rev-vdW-DF2's tests of this slab with Cl, CO and an adatom, a finer k-mesh than the energies' moved an energy of adsorption by up to 0.04 eV (2.3%), a wider cell (where the site was the same) by 0.009 eV (0.5%), and more held layers by 0.06 eV (3.7%), where the percentages are of those energies' mean size.", "method": "Plane-wave PAW DFT in our DFT code. rev-vdW-DF2 made the structures and vibrations, from starts that learned potentials proposed, and r²SCAN+rVV10, optB88-vdW and RPBE are single points on those structures. optB88-vdW is close kin to rev-vdW-DF2, so their agreement shows little. RPBE has no dispersion, so it binds large fragments too weakly, to the slab and to each other. A star marks what is adsorbed. Energies are electronic, with no zero-point energy unless they say so. PET-MAD ran with D3 dispersion. The slab is Al32Rh32, with its lowest 32 atoms held, in a cell of 1.01 nm² by 25 Å, with a dipole correction. Its k-mesh is 2×2 shifted for structures and 3×3 for energies, which are extrapolated from a Gaussian smearing of 0.2 eV. Each energy had a search for lower electronic states. rev-vdW-DF2's also tested for a magnet, and the other methods have spin only where it found one. In a bond or a structure the slab's atoms are marked (s) and the layer's (l), and z is from the slab's highest atom under the layer alone. Atoms count as bonded within 1.22 times the sum of their covalent radii plus 0.1 Å, and hollows of different stacking aren't told apart. Wavenumbers are with the slab held still, so by the reduced mass the stretch of a bond to one of its atoms is too low, by up to about half where that atom is much the lighter. The layer is held still too, so the stretch of a heavy atom's bond to one of its light atoms can be several times too low. The layer serves as the surface. Its atoms stay near their places in the lowest arrangement found in which all touch the slab, and none of the slab's moves by over about 1.8 Å. Each energy is taken against that layer alone. Whatever the equation names is added to the whole layer. Whether such a layer would form, or last at a process's temperature, isn't tested here. Each reactant and product is at its lowest found, in a cell of its own with the whole layer.", "the_layer_alone_in_rev-vdW-DF2": {"copies_by_their_bonds": {"Rh to 1 Al and 2 Rh": 6, "Rh to 2 Al and 1 Rh": 6, "Rh to 2 Al and 2 Rh": 4}, "contacts_of_bonding_length_between_copies": {"Rh–Rh": 44}}, "search": "The learned potential PET-MAD began 18 scans and 40 guesses with the bonds half made, and refined the lowest. DFT tried 3 of its lowest paths, and a lower one may exist. Moves between sites are taken to be faster than the step.", "known_errors": ["Against 15 barriers of small molecules on Ru, Rh, Ir and NiAl, derived from measurements (three are those of functionals that match molecular beams, one of them RPBE), the mean absolute error was 0.41 eV (46% of the mean size) in rev-vdW-DF2, 0.50 (55%) in r²SCAN+rVV10, 0.35 (39%) in optB88-vdW and 0.16 (18%) in RPBE. On average rev-vdW-DF2 put the 7 from the gas 0.56 eV (77%) too low, the 5 splittings on the surface 0.29 eV (31%) too low and the 3 recombinations 0.28 eV (22%) too high. In rev-vdW-DF2, 29 differences between them of over 0.2 eV (0.87 on average) were 58% off, and 86% had the right sign. So rev-vdW-DF2 missed our pass mark (0.2 eV and 25%, with differences under 50% off and 85% right in sign). RPBE met it. Trends between faces are barely tested. No measured case had a halogen, a precursor or a large ligand, or was on Mo or a silicide.", "In all 26 whole reactions that were checked against tabulated enthalpies (of metal halides, carbonyls and RuO₄), all four methods put the way from the gaseous precursor to the film too far uphill, by a mean 1.6 to 1.9 eV a molecule (47% to 57% of the mean size). Their spread doesn't show this error, and how it's shared among the steps is unknown.", "That check is of clean faces. Among spectators only two values were checked, water's binding among O on Ru and CO's barrier to burning among O on Rh (with 0.44 of a layer, against the measured 0.5), and the mean absolute error was 0.18 eV (20% of the mean size) in rev-vdW-DF2, 0.33 (37%) in r²SCAN+rVV10, 0.18 (21%) in optB88-vdW and 0.27 (30%) in RPBE. These are too few for a pass.", "A lower arrangement may exist. A fragment that is no step's reactant has seldom had such a start.", "Of 161 random states and tops on covered faces, a search twice as long from another seed found one lower by over 0.1 eV for 29 (18%), by 1.12 eV at most, and only a higher one for 25. It found one for 1 of the 2 that had none.", "In 14 random cases with no spin in the narrower cells, VASP's r²SCAN+rVV10 gave the saddles' heights over their two ends within 0.008 eV of this program's on average (1.0% of their mean size), and 0.04 eV at worst."], "outcome": "On the lowest proposed path DFT found no saddle, and its start relaxed straight to the products. The top is no stationary point: DFT relaxed it with its reacting coordinates held where PET-MAD's path was highest, and with springs on any other bond within the adsorbate that was about to part.", "top_above_the_reactants_eV": {"covered": {"r²SCAN+rVV10": 0.29, "optB88-vdW": 0.29, "RPBE": 0.34}}, "top_above_the_free_molecule_eV": {"covered": {"r²SCAN+rVV10": -3.3, "optB88-vdW": -2.83, "RPBE": -1.87, "signs": "agree"}}, "top_above_the_products_eV": {"covered": {"r²SCAN+rVV10": 0.83, "optB88-vdW": 0.61, "RPBE": 0.59}}, "reaction_energy_eV": {"covered": {"rev-vdW-DF2": -0.45, "r²SCAN+rVV10": -0.54, "optB88-vdW": -0.31, "RPBE": -0.25, "range": "0.29 eV, 75% of their mean size (0.23 eV without RPBE)", "signs": "agree"}, "clean": {"rev-vdW-DF2": -0.19, "r²SCAN+rVV10": -0.35, "optB88-vdW": -0.06, "RPBE": -0.05}}, "rates": {"about": "By transition-state theory, at kT/h over the highest in free energy of the top and the two sides, with no tunnelling, diffusion or count of equivalent paths. Where two fragments meet, a constant is per site, and is to be multiplied by both coverages. The adsorbate's atoms vibrate harmonically on a rigid slab, with imaginary modes and those under 50 cm⁻¹ raised to that, which understates the entropy of what is loosely bound. They leave out the layer's own vibrations and the entropy of its arrangements.", "°C": [200, 300, 400], "forward": {"rev-vdW-DF2_zero_point_change_to_the_top_eV": -0.01, "rev-vdW-DF2_prefactor_over_the_top_at_300_°C_per_s": "9.3e+11", "log10_rate_constant_per_s": {"rev-vdW-DF2": [9.2, 9.6, 10.0], "r²SCAN+rVV10": [9.0, 9.5, 9.9], "optB88-vdW": [8.9, 9.5, 9.8], "RPBE": [8.4, 9.0, 9.4], "range": [0.8, 0.6, 0.6], "range_without_RPBE": [0.3, 0.1, 0.2]}}, "backward": {"rev-vdW-DF2_zero_point_change_to_the_top_eV": 0.06, "rev-vdW-DF2_prefactor_over_the_top_at_300_°C_per_s": "1.6e+12", "log10_rate_constant_per_s": {"rev-vdW-DF2": [3.9, 5.3, 6.3], "r²SCAN+rVV10": [2.8, 4.4, 5.5], "optB88-vdW": [5.1, 6.3, 7.2], "RPBE": [5.3, 6.5, 7.3], "range": [2.5, 2.1, 1.8], "range_without_RPBE": [2.3, 1.9, 1.7]}}, "from_the_gas": {"about": "Of an ideal gas that is trapped at every collision, and then either leaves or takes this step, on 15 sites a nm².", "collisions_per_site_and_s_at_10_Pa": [11000.0, 9600.0, 8900.0], "log10_chance_per_collision": {"rev-vdW-DF2": [0.0, 0.0, 0.0], "r²SCAN+rVV10": [0.0, 0.0, 0.0], "optB88-vdW": [0.0, 0.0, 0.0], "RPBE": [0.0, 0.0, 0.0], "range": [0.0, 0.0, 0.0], "range_without_RPBE": [0.0, 0.0, 0.0]}}}, "in_rev-vdW-DF2": {"apart": {"AlH(CH3)2*": "Al to 3 Rh; C to 1 Rh; H to 1 Rh", "AlH(CH3)*": "Al to 3 Rh; H to 1 Rh", "CH3*": "C to 3 Rh; H to 1 Rh"}, "along_the_path": {"top": {"eV_against_the_top_on_the_structures_mesh": 0.0, "parting_Al1–C6_Å": 3.0, "bonded": "Al to 3 Rh; C to 2 Rh; H to 1 Rh (×2)"}, "after": {"eV_against_the_top_on_the_structures_mesh": -0.04, "parting_Al1–C6_Å": 2.91, "bonded": "Al to 3 Rh; C to 2 Rh; H to 1 Rh (×2)"}}, "at_the_top": {"bonds_to_the_slab_Å": {"Al1–Rh(l)": [2.41, 2.44, 2.56], "C6–Rh(l)": [2.09, 2.53], "H7–Rh(l)": [1.99], "H10–Rh(l)": [1.63]}, "own_bonds_Å": {"Al1–C2": 1.95, "C6–H7": 1.14, "Al1–H10": 1.88}, "bader_charge_e": 0.85, "bader_charges_e": {"Al1": 2.06, "C2": -0.72, "C6": -0.22}, "work_function_eV": {"the_layer_alone": 5.35, "with_it": 4.86}, "wavenumbers_cm-1": "54 69 82 114 135 142 198 241 262 344 444 626 638 648 656 708 876 1167 1225 1286 1382 1393 1396 1751 2483 2922 2932 2994 3005 3026"}}, "notes": ["The clean face's top is no saddle."], "doubts": ["Some of these results are doubtful; see the notes after them."], "notes_on_the_results": {"doubts": ["AlH(CH3)2* has a pose 0.12 eV lower in rev-vdW-DF2 that counts as broken, though its Al–H distance is only 2.18 Å, so its energy depends on where a bond is taken to end.", "In rev-vdW-DF2 2 of 3 starts of AlH(CH3)2* didn't stay as they were. The lowest of those became Al(CH3)2* + H*, 0.12 eV below the given state, which may be short-lived.", "On PET-MAD 102 of 112 starts of AlH(CH3)2* broke up, so it may split as it lands. Its state is only the lowest that stayed whole.", "AlH(CH3)2* on the clean face is 0.44 eV higher in rev-vdW-DF2 in the lowest pose found with no bond past the usual limit.", "AlH(CH3)* has a pose 0.28 eV lower in rev-vdW-DF2 that counts as broken, though its Al–H distance is only 2.26 Å, so its energy depends on where a bond is taken to end.", "AlH(CH3)* is 0.29 eV higher in rev-vdW-DF2 in the lowest pose found with no bond past the usual limit.", "In rev-vdW-DF2 1 of 4 starts of AlH(CH3)* didn't stay as they were. The lowest of those became Al(CH3)* + H*, 0.28 eV below the given state, which may be short-lived.", "AlH(CH3)* on the clean face is 0.62 eV higher in rev-vdW-DF2 in the lowest pose found with no bond past the usual limit."]}, "run_times": ["a search for a fragment's layers with the learned potential PET-MAD (88 atoms): 1,387 s on 16 vCPUs (AMD EPYC).", "anneals by molecular dynamics, and relaxations with a learned potential, and not DFT (80 atoms): 131 s on one shared H100.", "relaxations with a learned potential, and not DFT (80 atoms): 2 s on one shared H100.", "rev-vdW-DF2 relaxation of a slab in our DFT code, 5 runs (80 atoms): 42 to 222 s each on 16 vCPUs (AMD EPYC).", "rev-vdW-DF2 single point on a slab in our DFT code, with a search for lower electronic states, 4 runs (80 to 90 atoms): 24 to 835 s each on 16 vCPUs (AMD EPYC, Intel Xeon).", "a search for a fragment's poses with the learned potential PET-MAD (90 atoms): 1,409 s on 16 vCPUs (Intel Xeon).", "a search for a step's saddles with the learned potential PET-MAD (90 atoms): 1,214 s on 16 vCPUs (AMD EPYC).", "rev-vdW-DF2 search for a saddle and its ends in our DFT code, with the learned potential PET-MAD choosing the steps (90 atoms): 902 s on 16 vCPUs (AMD EPYC).", "r²SCAN+rVV10 single point on a slab in our DFT code, with a search for lower electronic states, 2 runs (80 to 90 atoms): 124 to 132 s each on 16 vCPUs (AMD EPYC, Intel Xeon).", "optB88-vdW single point on a slab in our DFT code, with a search for lower electronic states, 2 runs (80 to 90 atoms): 43 to 48 s each on 16 vCPUs (AMD EPYC, Intel Xeon).", "RPBE single point on a slab in our DFT code, with a search for lower electronic states, 2 runs (80 to 90 atoms): 43 to 63 s each on 16 vCPUs (AMD EPYC, Intel Xeon).", "rev-vdW-DF2 force constants of an adsorbate by finite differences in our DFT code, 2 runs (90 atoms): 451 to 1,159 s each on 16 vCPUs (AMD EPYC, Intel Xeon)."]}